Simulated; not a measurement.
{"formula": "SrZnSn3", "space_group": "I4mm", "property": "Bader charges", "method": {"name": "r²SCAN, with Bader's analysis of the density", "program": "our DFT code", "known_error": "In our tests on over 100 crystals, our DFT code's and VASP's mean charges of an element differed by 0.01 e in the median, and by about 0.3 e at most, in perchlorates, where our DFT code's match a calculation with all the electrons."}, "notes": ["A Bader charge is not an oxidation state: in a salt it's usually smaller, and in an alloy it also counts how the atoms share the space.", "Our own script averages the atoms' charges, and gives any maximum of the density on a bond between two like atoms of a non-metal or metalloid to those atoms.", "Electrons between the atoms, as in an electride, count as an atom's unless the density has a maximum there.", "The values leave out spin–orbit coupling.", "The remaining notes are on the crystal's structure and ground state.", "r²SCAN puts grey tin, the reference for Sn, about 0.1 eV per atom too far below white tin, the metal (against the real difference in Mehl et al., arXiv:2010.07168). So a metal's formation energy can be about 0.1 eV too high for each Sn atom, as our fit to measured intermetallics also finds, with a wide scatter. That changes its energy above the hull only where elemental Sn is a competing phase."], "values": {"mean_charges_e": {"Sr": 1.43, "Zn": -0.14, "Sn": -0.43}, "mean_basin_volumes_Å3": {"Sr": 22.0, "Zn": 19.8, "Sn": 32.3}}, "structure": {"cell": {"a": 5.137, "c": 10.516}, "sites": [["Sr", "2a", 0, 0, 0], ["Zn", "2a", 0, 0, 0.351], ["Sn", "2a", 0, 0, 0.6026], ["Sn", "4b", 0, 0.5, 0.2501]], "relaxed_in": "r²SCAN", "starting_structure": "a calculated one from the Alexandria database"}, "ground_state": {"method": "r²SCAN", "program": "our DFT code", "energy_above_hull_meV_per_atom": 89, "magnetic_order": "none"}, "run_times": {"this_property": ["Our DFT code, r²SCAN single point with Bader charges (5 atoms, 600 k-points): 15 s on 4 vCPUs (AMD EPYC)."]}}